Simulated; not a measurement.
{"formula": "Sr2Pt4Al3Ge", "space_group": "P-4m2", "property": "Bader charges", "method": {"name": "r²SCAN, with Bader's analysis of the density", "program": "our DFT code", "known_error": "In our tests on over 100 crystals, our DFT code's and VASP's mean charges of an element differed by 0.01 e in the median, and by about 0.3 e at most, in perchlorates, where our DFT code's match a calculation with all the electrons."}, "notes": ["Sites are numbered by element in the order of the structure's list, and are given only where an element's atoms differ by 0.05 e or more.", "A Bader charge is not an oxidation state: in a salt it's usually smaller, and in an alloy it also counts how the atoms share the space.", "Our own script averages the atoms' charges, and gives any maximum of the density on a bond between two like atoms of a non-metal or metalloid to those atoms.", "Electrons between the atoms, as in an electride, count as an atom's unless the density has a maximum there.", "The values leave out spin–orbit coupling."], "values": {"mean_charges_e": {"Sr": 1.42, "Pt": -2.15, "Al": 1.85, "Ge": 0.21}, "charges_of_unlike_sites_e": {"Pt1": -1.94, "Pt2": -1.95, "Pt3": -2.35, "Al1": 1.76, "Al2": 1.89}, "mean_basin_volumes_Å3": {"Sr": 17.5, "Pt": 30.4, "Al": 7.6, "Ge": 17.2}}, "structure": {"cell": {"a": 4.445, "c": 9.957}, "sites": [["Sr", "2g", 0, 0.5, 0.2476], ["Pt", "1a", 0, 0, 0], ["Pt", "1b", 0.5, 0.5, 0], ["Pt", "2g", 0, 0.5, 0.6263], ["Al", "1c", 0.5, 0.5, 0.5], ["Al", "2g", 0, 0.5, 0.8791], ["Ge", "1d", 0, 0, 0.5]], "relaxed_in": "r²SCAN", "starting_structure": "a calculated one from the Alexandria database"}, "ground_state": {"method": "r²SCAN", "program": "our DFT code", "energy_above_hull_meV_per_atom": 51, "magnetic_order": "none"}, "run_times": {"this_property": ["Our DFT code, r²SCAN single point with Bader charges (10 atoms, 432 k-points): 40 s on 4 vCPUs (AMD EPYC)."]}}